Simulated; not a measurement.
{"formula": "MgCd4Se5", "space_group": "I-4", "property": "relaxed structure and formation energy", "method": {"name": "r²SCAN+rVV10", "program": "dft", "known_error": "On compounds with a large volume per atom in our tests, it missed measured formation enthalpies by 0.06 eV per atom and volumes by 1.7% on average. Its competing phases and elements may have used one too. Put on one zero, their energies agreed within 0.13 meV per atom in nine of ten, but about one magnetic run in fifty ended in another state."}, "notes": ["A learned potential took the relaxation's first steps, and DFT finished it. No distortion of lower symmetry was looked for, except any that an order of spins or orbitals brings, so the crystal may be unstable against one.", "The hull is built from a list of measured and predicted phases of these elements, in the same method. Most of those were relaxed by a learned potential and then loosely by DFT, which in a few left the potential's cell as it was.", "A label such as Se1 counts that element's sites, in the structure's order.", "The formation energy is relative to hcp Mg, hcp Cd and trigonal Se.", "The gap in r²SCAN+rVV10 is typically 20 to 30% too narrow, by our tests."], "structure": {"cell": {"a": 9.589, "c": 6.065}, "sites": [["Mg", "2a", 0, 0, 0], ["Cd", "8g", 0.1003, 0.2984, 0.5008], ["Se", "2c", 0, 0.5, 0.25], ["Se", "8g", 0.0973, 0.8044, 0.757]], "relaxed_in": "r²SCAN+rVV10", "before_relaxation": {"source": "a calculated one, made by putting other elements into a structure from the Materials Project or the Crystallography Open Database and relaxing it with the learned potential PET-OMat", "space_group": "I-4", "cell": {"a": 9.745, "c": 6.163}, "sites": [["Mg", "2a", 0, 0, 0], ["Cd", "8g", 0.1006, 0.2985, 0.5009], ["Se", "2c", 0, 0.5, 0.25], ["Se", "8g", 0.0972, 0.8046, 0.7566]]}}, "values": {"formation_energy_eV_per_atom": -0.87, "energy_above_hull_meV_per_atom": 6, "cohesive_energy_eV_per_atom": 2.93, "band_gap_eV": 1.45, "gap_is_direct": true, "least_direct_gap_eV": 1.45, "density_g_per_cm3": 5.17, "volume_Å3_per_atom": 27.88, "magnetic_order": "none", "dimensions_of_bonding": 3, "is_polar": false, "nearest_neighbours_Å": {"Mg–Se": 2.56, "Cd–Se": 2.64}, "neighbours": {"Mg": "4 Se at 2.56 Å [MgSe₄ tetrahedron]", "Cd": "4 Se (3 at 2.64 and 1 at 2.65 Å) [CdSe₄ tetrahedron]", "Se1": "4 Cd at 2.64 Å", "Se2": "1 Mg at 2.56 Å and 3 Cd (2 at 2.64 and 1 at 2.65 Å)"}, "lowest_mixture_of_other_formulas": [{"formula": "CdSe", "space_group": "P6_3mc", "share_of_atoms": 0.8, "formation_energy_eV_per_atom": -0.726, "structure_is_from": "the Materials Project"}, {"formula": "MgSe", "space_group": "Fm-3m", "share_of_atoms": 0.2, "formation_energy_eV_per_atom": -1.473, "structure_is_from": "the Materials Project"}], "energy_above_that_mixture_meV_per_atom": 6}, "notes_on_the_results": {"notes": ["Through its 4 Se, Mg shares corners with 12 Cd. Through its 4 Se, Cd shares corners with 3 Mg and 9 Cd (Cd–Se–Cd 108 to 110°).", "Another structure of this formula, one from Alexandria in space group R3m, lies 1 meV per atom above the crystal, which counts as a tie, and has nearly the same volume.", "No moments survive from a start with parallel spins.", "The band gap is direct, at Γ."]}, "run_times": {"relaxation_and_ground_state": ["The learned potential PET-MAD, first guess at the structure, which DFT may not use (10 atoms): 11 s on 4 vCPUs (AMD EPYC).", "r²SCAN+rVV10 single point, 2 runs (10 atoms): 21 s (160 k-points) and 25 s (32 k-points, spin-polarised) on 4 vCPUs (Intel Xeon).", "r²SCAN+rVV10 relaxation (10 atoms, 32 k-points, 5 steps): 35 s on 4 vCPUs (AMD EPYC 7R13).", "r²SCAN+rVV10 single point with band energies, 2 runs (10 atoms, 32 k-points): 5 s (bands at 3 k-points) and 20 s (bands at 45 k-points) on 4 vCPUs.", "Together these used 7.8 vCPU-minutes."]}}